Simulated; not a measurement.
{"formula": "Ba2Zn2Ga2Cr7Sn2O22", "space_group": "P-3m1", "property": "plasma frequency and Fermi velocity", "method": {"name": "r²SCAN+U (U = 1 eV on Cr)", "program": "The DFT code and BoltzTraP2 26.3.1", "known_error": "In our tests on 28 metals, its plasma frequencies missed the measured ones by 13% in the median and were mostly too high, most of all in the magnets Fe and FeSn, at 1.7 and 2.6 times the measured."}, "notes": ["BoltzTraP2 interpolated the bands from 168 irreducible k-points. The sums over the Fermi surface are at 300 K, without spin–orbit coupling. The plasma frequency is Drude's, unscreened. All electrons are taken to have one mean free path λ, which isn't calculated. Correlations that make electrons heavier are left out.", "These figures depend on the U, and this method can leave a real Mott insulator metallic.", "These are the figures of the magnetic order that is given, and can change much with that order.", "The remaining notes are on the crystal's structure and ground state.", "r²SCAN+U can choose the wrong magnetic order, or give one to a crystal that really has none."], "caution": "Some of these results are doubtful; see the notes after them.", "values": {"plasma_frequency_eV": 0.42, "rms_fermi_velocity_1e5_m_per_s": 0.5, "resistivity_times_mean_free_path_1e-16_ohm_m2": 169, "lowest_plasma_frequency_eV": 0.13, "highest_plasma_frequency_eV": 0.51, "resistivity_times_mean_free_path_along_best_axis_1e-16_ohm_m2": 117, "resistivity_times_mean_free_path_along_worst_axis_1e-16_ohm_m2": null, "spin_polarisation_of_current_percent": 100}, "structure": {"cell": {"a": 5.881, "c": 14.231}, "sites": [["Ba", "2d", "1/3", "2/3", 0.4247], ["Zn", "2d", "1/3", "2/3", 0.9551], ["Ga", "2c", 0, 0, 0.3728], ["Cr", "1a", 0, 0, 0], ["Cr", "6i", 0.1685, 0.8315, 0.1688], ["Sn", "2d", "1/3", "2/3", 0.6826], ["O", "2c", 0, 0, 0.2396], ["O", "2d", "1/3", "2/3", 0.0952], ["O", "6i", 0.1509, 0.8491, 0.9121], ["O", "6i", 0.1733, 0.8267, 0.5931], ["O", "6i", 0.493, 0.507, 0.2409]], "relaxed_in": "r²SCAN+U (U = 1 eV on Cr)", "starting_structure": "a calculated one from the Materials Project"}, "ground_state": {"method": "r²SCAN+U", "program": "dft", "energy_above_hull_meV_per_atom": 0, "magnetic_order": "ferrimagnetic", "kind_of_order_is_decided_in_this_method": false}, "notes_on_the_results": {"notes": ["The plasma frequency is 0.51 eV in the ab plane and 0.13 along c, with a root mean square of 0.42.", "The resistivity times λ is 117 × 10⁻¹⁶ Ω m² in the ab plane and 1500 along c, with a harmonic mean of 169. A product of over 999 isn't given as a value, since it is only rough, and the k-mesh's noise can make it far too low.", "The mean plasma frequency is 0.42 eV for the majority spin and 0.00 eV for the minority spin, which add in squares. In these sums the two spins have 0.32 and 0.00 states per eV and atom. With one relaxation time, the current's spin polarisation is 100%, in favour of the majority spin.", "A plasma frequency under 0.2 eV may be mostly the k-mesh's noise.", "The remaining notes are on the crystal's structure and ground state.", "The magnetic order is undecided, since the lowest states are too close to rank with confidence.", "The ground state's Fermi level lies less than 0.1 eV below a gap of about 2.3 eV, with 1 hole between them for every 37 atoms. A functional without exact exchange, or a high symmetry, can spread out a carrier that the real crystal traps.", "The crystal comes out as a metal with its U, which suits insulators: a U favours moments, and an order of charges or orbitals that would open a gap can be missed."]}, "run_times": {"this_property": ["r²SCAN+U single point with band energies, 5 runs (37 atoms, 288 k-points, spin-polarised): from 67 s (bands at 31 k-points) to 3.8 min (bands at 320 k-points) on 16 vCPUs (AMD EPYC), summing to 12 min.", "BoltzTraP2, band interpolation and Boltzmann transport, 3 runs (37 atoms, 5 bands): from 2 s (31 irreducible k-points) to 3 s (68 irreducible k-points) on 4 vCPUs (Intel Xeon), summing to 7 s.", "Together these used 3.3 vCPU-hours."]}}